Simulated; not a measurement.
{"formula": "Cs2Pd(CO3)2", "space_group": "C2/m", "property": "electric field gradients and quadrupole couplings", "method": {"name": "r²SCAN", "program": "dft", "known_error": "In our tests on 74 crystals, 83 quadrupole couplings of various elements lay typically 10% from the measured ones, and within 25% four times in five, though small ones can be far off."}, "notes": ["The gradients are for atoms at rest. Vzz is the tensor's principal value of largest size. A coupling is the size of eQVzz/h, for the isotope's tabulated quadrupole moment Q (Stone, IAEA, INDC(NDS)-0833, 2021). A site's number counts its element's sites in the structure's order.", "The remaining notes are on the crystal's structure and ground state.", "In our tests on compounds of Rh, Ir, Pd, Pt or Au with oxygen or a halogen, the gap in r²SCAN was typically 30 to 50% narrower than HSE06's, which may itself be too wide."], "caution": "Some of these results are doubtful; see the notes after them.", "structure": {"cell": {"a": 12.608, "b": 5.059, "c": 6.829, "beta": 116.42}, "sites": [["Cs", "4i", 0.1884, 0, 0.6966], ["Pd", "2a", 0, 0, 0], ["C", "4i", 0.5015, 0, 0.7963], ["O", "4i", 0.3904, 0, 0.151], ["O", "8j", 0.0611, 0.282, 0.2371]], "relaxed_in": "r²SCAN", "starting_structure": "a calculated one from the Alexandria database"}, "values": {"sites": {"Cs": {"Vzz_1e21_V_per_m2": -3.49, "asymmetry": 0.25, "isotope": "133Cs", "quadrupole_coupling_size_MHz": 0.29, "highest_NQR_line_MHz": 0.062}, "Pd": {"Vzz_1e21_V_per_m2": null}, "C": {"Vzz_1e21_V_per_m2": 2.91, "asymmetry": 0.41}, "O1": {"Vzz_1e21_V_per_m2": -13.3, "asymmetry": 0.59, "Vzz_axis": "along b", "isotope": "17O", "quadrupole_coupling_size_MHz": 8.25, "highest_NQR_line_MHz": 2.34}, "O2": {"Vzz_1e21_V_per_m2": -13.4, "asymmetry": 0.95, "Vzz_axis": "at 87° to its shortest bond (to C)", "isotope": "17O", "quadrupole_coupling_size_MHz": 8.31, "highest_NQR_line_MHz": 2.22}}}, "ground_state": {"method": "r²SCAN", "program": "dft", "energy_above_hull_meV_per_atom": 4, "magnetic_order": "none"}, "notes_on_the_results": {"notes": ["In 10²¹ V/m², Vzz comes out as −20.0 (asymmetry 0.04) at Pd. That isn't given as a value, since it's what is left of large parts that cancel, on which our codes have disagreed.", "By Löwdin's projections, O1's p orbital along the axis of Vzz holds 1.80 electrons, and the two across it 1.50 each on average; O2's p orbital along the axis of Vzz holds 1.81 electrons, and the two across it 1.51 each on average. These counts move charge from anions to cations, so they compare only between sites with like neighbours, and to about 0.03 electron. In our tests such counts followed large changes of a gradient, but not always those of about 10%.", "Where the asymmetry is near 1, Vzz's sign and axis say little."]}, "run_times": {"this_property": ["r²SCAN single point with electric field gradients (11 atoms, 240 k-points): 19 s on 4 vCPUs (Intel Xeon).", "r²SCAN single point (11 atoms, 240 k-points): 14 s on 4 vCPUs (AMD EPYC).", "Together these used 2.2 vCPU-minutes."]}}